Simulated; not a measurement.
{"formula": "HfRh6Sn", "space_group": "P4/mmm", "property": "band gap", "method": {"name": "HSE06, without phonons or spin–orbit coupling", "program": "dft", "known_error": "In our tests HSE06 closed several narrow gaps, of up to 0.3 eV, and an optical one of 0.75 eV. A zero can also be false where the real crystal has a lower symmetry."}, "structure": {"cell": {"a": 3.925, "c": 7.828}, "sites": [["Hf", "1a", 0, 0, 0], ["Rh", "1c", 0.5, 0.5, 0], ["Rh", "1d", 0.5, 0.5, 0.5], ["Rh", "4i", 0, 0.5, 0.2492], ["Sn", "1b", 0, 0, 0.5]], "relaxed_in": "r²SCAN", "starting_structure": "a guess, made by putting other elements into another crystal's structure, and relaxing or resizing it with learned potentials"}, "values": {"band_gap_eV": 0.0, "band_gap_with_spin_orbit_eV": null}, "ground_state": {"method": "r²SCAN", "program": "dft", "energy_above_hull_meV_per_atom": 1, "band_gap_eV": 0.0, "band_gap_with_spin_orbit_eV": 0.0, "magnetic_order": "none"}, "notes_on_the_results": {"notes": ["HSE06 with spin–orbit coupling wasn't run, since so plain a metal would have no gap with it either."]}, "run_times": {"this_property": ["HSE06 single point with band energies (8 atoms, 128 k-points, bands at 4 k-points): 19 s on 16 vCPUs (AMD EPYC)."]}}